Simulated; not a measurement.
{"property": "core-level binding energies and their shifts (XPS)", "surface": "AlN(0001), with OH on three in four of the top Al atoms and H₂O on the rest", "species": "H2O (water), adsorbed whole. Its O is bonded to 1 H of the surface. It donates 3 hydrogen bonds.", "structure_from": "r²SCAN+rVV10 in our DFT code relaxed it, after a search with a learned potential. It's the lowest structure found in which the adsorbate stays whole, and its reactions, which may lead lower, weren't searched for. In that functional it lies at -0.83 eV from the clean slab and the free adsorbate.", "series": ["Core levels after adsorption of the hydrides of C, N, O and F on AlN(0001), with OH on three in four of the top Al atoms and H₂O on the rest, changing the element", "Core levels after adsorption of water and the alcohols, ROH, on AlN(0001), with OH on three in four of the top Al atoms and H₂O on the rest, changing the group R", "Core levels after adsorption of H2O on hydroxylated (0001) faces of semiconductors, changing the compound", "Core levels after adsorption of H2O on AlN(0001), changing how the surface is ended"], "slab": "The slab was cut from the bulk crystal, with 4 bilayers, and H on three in four of the back's N atoms, which fills its bands. The lowest 2 bilayers and those H are held. The top's arrangement is the lowest in DFT of several that annealing with the learned potential PET-MAD-S proposed. Here its cell has 48 N, 48 Al, 26 H and 13 O in all, on 1.00 nm², which makes 1.00 of the added species per nm². The slab is undoped, so the field of the crystal's spontaneous polarisation isn't screened by carriers. Its lowest empty level lies at its back, which narrows its gap and can take an adsorbate's electron. The clean face is metastable, as a rearranged form of a slab of 132 atoms lies about 2.1 eV lower in r²SCAN+rVV10.", "definition": "A binding energy is the energy that takes one electron out of that atom's core shell, with the other electrons relaxed and the nuclei held, as in the main line of an X-ray photoelectron spectrum (XPS). It counts from the clean face's vacuum level, with the substrate's own lines held where they are on the clean face, as spectra are aligned in practice. A measured spectrum counts from the sample's Fermi level, and so lies several eV lower, so it's the distances between the lines here, the substrate's included, that compare with one. A shift is this line less the other, so that a positive one is a higher binding energy. Its initial-state part is the change in the depth of the shell's Kohn–Sham level without a hole, and its final-state part is the rest, which is negative where the hole is better screened. Satellites, multiplets and vibrations are left out.", "method": "Plane-wave PAW DFT in VASP 6.6.1, in r²SCAN, HSE06 and PBEsol, all on that one structure, with a cutoff of 450 eV, real-space projectors, Gaussian smearing of 0.05 eV, the Γ point, and the Coulomb kernel cut off across the vacuum. The PAW files are N_GW, Al_GW, H and O. Each energy is the difference of two self-consistent total energies, with and without the hole (ΔSCF). The hole is spherical and has no spin, and the rest of the core is frozen. The runs have no spin. The electron leaves the slab. Our own classical correction turns the thin slab, with a hole in every cell, into a thick solid with one hole. It treats the hole as a charge in a layered dielectric (after Komsa and Pasquarello, Phys. Rev. Lett. 110, 095505, 2013), whose permittivity is the slab's own answer to a field in r²SCAN. With a hole the bands' fillings are held, with few or no empty bands, so VASP's warnings of too few bands and of their order are expected. The energy is minimised until a step gains under 3 meV, or for at most 16 steps (twice, if those still gain over 30), in PBEsol from the ground state's orbitals, and then in each other functional from the last one's. That aims at the state which grows out of the ground state, though where the hole pulls an empty level down, electrons can drift into it. Charges are Bader's, from critic2, and count the hole's own. They're only a rough guide to a shift, since a hole makes its atom's basin swell, and the border between two atoms of one element moves easily. So a species' gain of Bader electrons overstates what the hole draws from the slab, most of all where its atom is bonded to the surface. A bond here is a distance within about 0.4 Å of the sum of two covalent radii.", "scale": "The calculation gives only differences, so each functional is made to match one measured line of each element, which no shift depends on: O 1s at 539.9 eV in H2O gas (as given by Ozaki et al., 2016); Al 2p3/2 at 72.7 eV from the Fermi level in aluminium (as given by Preobrajenski et al., 2021), with HSE06 made to match r²SCAN on AlCl3 gas instead; N 1s at 405.52 eV in NH3 gas (as given by Jana and Herbert, 2023). ", "known_errors": "Our lab check was on OH, water and small molecules on oxides, half of them on TiO₂. r²SCAN missed 14 measured shifts between two lines of one element in one sample by 0.30 eV on average, or 11% of their mean size (HSE06 by 0.31 eV and PBEsol by 0.29 eV), and by 1.1 at most, and had the right sign in 14 of the 14 of 0.2 eV or more. It missed 4 distances between lines of unlike elements by 0.34 eV on average, or 0.16% (HSE06 by 0.26 eV and PBEsol by 0.53 eV), and by 0.5 at most. That met our own marks. It had no case like this one, with such a species on this sort of substrate, so these values' errors may be larger. The scale of Al is set in a metallic crystal, and carries over to other materials less well. On such scales r²SCAN's binding energies of gases were off from measurements by -0.1 to +0.1 eV for Sn, -1.2 to -0.3 eV for Ti, -1.1 to -0.3 eV for Cr, +0.3 to +0.4 eV for Fe and +0.2 to +0.9 eV for Co (at most 0.3%), and no other element was tested. A distance between such a line and another element's has that error too, and shifts between like compounds should be surer. On the molecules by which we chose the PAW files, r²SCAN's shifts differed on average from those of all-electron PySCF, whose whole core relaxes, by 0.03 eV for O (2%; 8 molecules; 0.05 eV in the final-state part alone), 0.15 eV for Al (6%; 6 molecules; 0.09 eV in the final-state part alone) and 0.04 eV for N (1%; 8 molecules; 0.02 eV in the final-state part alone). In tests on a few insulators and semiconductors, a line moved by 0.03 eV on average and 0.16 at most with the holes twice as far apart, at the same coverage (21 holes, in PBEsol); by 0.03 eV on average and 0.10 at most with a thicker slab (9 holes, in PBEsol); by 0.01 eV on average and 0.08 at most with a finer k-mesh (15 holes, in PBEsol); by 0.03 eV on average and 0.13 at most with a cutoff of 600 eV and exact projectors (9 holes, in r²SCAN). Between our thin slabs of one compound, the distance of the substrate's own lines from each other varies by up to about 0.4 eV (0.7 in SrTiO₃). No shift of a surface species from a free molecule was checked against measurements, and such a one also has the error of the face's vacuum level. The lines are for this coverage, and include the field of the species in the other cells. In three PBEsol tests outside metals, a quarter of the coverage moved a line by 0.14 to 0.37 eV, or 14 to 27% of the species' change to the vacuum level. A line also depends on its structure: bonds 0.02 Å shorter moved one molecule's Hf 4f by 0.22 eV.", "substrate": {"about": "Its own lines are of a hole on one atom near the clean slab's middle, which is only 5 Å under its outermost atoms, moved by their initial-state shifts to the mean of that element's atoms there.", "doubt": "This polar slab has a field of its own, which tilted the inner levels by about 0.38 eV a bilayer in a PBEsol test of one ending. That lowers the top's lines against the substrate's own by roughly 0.55 eV, which isn't taken out, and can be most of a shift.", "binding_energy_eV": {"Al 2p3/2": {"r²SCAN": 78.52, "HSE06": 78.49, "PBEsol": 78.33}, "N 1s": {"r²SCAN": 401.79, "HSE06": 401.89, "PBEsol": 401.9}}, "standard_deviation_of_those_atoms'_levels_in_r²SCAN_eV": {"Al": 0.2, "N": 0.04}, "electronic_permittivity_in_the_slab's_middle_in_r²SCAN": 4.3, "change_of_the_vacuum_level_from_the_clean_face's_in_r²SCAN_eV": 0.17}, "lines": [{"line": "O 1s", "atom": "O1", "which_is": "O in H2O (which has no bond to the surface), bonded to 3 H", "atoms_like_it_with_itself": 1, "bond_lengths_ang": {"H": [1.02, 1.02, 1.11]}, "hydrogen_bonds": ["donated to O, 1.32 Å from the H", "donated to O, 1.54 Å from the H", "donated to O, 1.56 Å from the H"], "height_over_the_clean_face's_outermost_heavy_atom_ang": 1.5, "binding_energy_eV": {"r²SCAN": 538.15, "HSE06": 538.18, "PBEsol": 538.02}, "shifts": [{"from": "free H2O's O bonded to 2 H", "eV": {"r²SCAN": -1.75, "HSE06": -1.72, "PBEsol": -1.88}, "initial-state_part_in_r²SCAN_eV": 0.54, "final-state_part_in_r²SCAN_eV": -2.29}], "in_r²SCAN": {"bader_charge_without_and_with_the_hole_e": [-1.32, -0.78], "species'_gain_of_bader_electrons_with_the_hole": 0.26, "correction_for_the_hole's_images_already_included_eV": 3.49}}, {"line": "O 1s", "atom": "O2", "which_is": "surface O bonded to H and Al", "atoms_like_it_with_itself": 1, "bond_lengths_ang": {"H": [0.98], "Al": [1.76]}, "hydrogen_bonds": ["donated to O, 1.78 Å from the H", "accepted from O, 1.32 Å from the H"], "height_over_the_clean_face's_outermost_heavy_atom_ang": 0.0, "binding_energy_eV": {"r²SCAN": 536.52, "HSE06": 536.48, "PBEsol": 536.46}, "in_r²SCAN": {"bader_charge_without_and_with_the_hole_e": [-1.46, -0.86], "correction_for_the_hole's_images_already_included_eV": 3.27}}], "agreement_of_the_functionals": {"shifts_whose_sign_they_agree_on": 1, "shifts_whose_sign_they_disagree_on": 0, "their_mean_span": "0.16 eV, or 9% of the shifts' mean size"}, "clean_face's_top_atoms'_binding_energies_in_r²SCAN_eV": ["O bonded to H and Al, 0.0 Å deep: 536.32", "O bonded to 2 H and Al, 0.0 Å deep: 538.47"], "structure": {"about": "In Å, with z along the outward normal. The atoms with lines are numbered, and the rest of the species and the slab's nearest atoms follow.", "cell_ang": [[10.752, 0.0, 0.0], [-5.376, 9.311, 0.0], [0.0, 0.0, 23.0]], "atoms": ["O1 0.00 0.00 0.00", "O2 0.78 1.70 -1.52", "H 0.42 0.84 -0.59", "H -0.91 -0.05 -0.46", "H 0.46 -0.79 -0.45", "H 0.77 2.65 -1.25", "O -2.03 -0.27 -1.49", "O 0.96 -1.86 -1.48", "Al 0.77 1.47 -3.27", "H -2.20 -1.21 -1.28", "H 1.85 -2.14 -1.22", "O 0.81 4.41 -1.51", "N -0.15 3.01 -3.88", "H 3.65 1.71 -1.32", "Al 0.80 -1.68 -3.24", "N 2.55 1.44 -3.89", "Al -1.92 -0.14 -3.26", "N -0.11 -0.12 -3.82", "O 3.67 2.74 -1.51", "O 3.56 0.19 -1.52", "H 1.59 4.81 -1.11", "O -2.24 3.02 -1.53", "H -4.06 0.75 -1.13", "Al 0.78 4.55 -3.26", "H 0.71 -4.07 -1.06", "H -1.44 -3.52 -0.99", "O -2.13 -3.09 -1.51", "Al 3.48 2.97 -3.33", "H -3.13 2.52 -1.34"]}, "run_times": ["the ground state of a slab in VASP, in PBEsol and then r²SCAN and then HSE06, with its answer to a field (135 atoms): 694 s on 16 vCPUs (AMD EPYC).", "a core hole of a slab in VASP, in PBEsol and then r²SCAN and then HSE06, 2 runs (135 atoms): 344 to 606 s each on 16 vCPUs (AMD EPYC, Intel Xeon)."]}